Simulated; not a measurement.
{"formula": "BaZrV2O8", "space_group": "C2/m", "property": "band gap under pressure", "method": {"name": "r²SCAN, from cells of slightly less and more volume with the shape and atoms relaxed, at 0 K", "program": "dft", "known_error": "In our tests of r²SCAN on nine mostly stiff crystals without moments, the gap's dE/d ln V was on average 1.0 eV from the measured one and its dE/dP 7 meV per GPa, though a soft crystal's error per GPa can be many times that."}, "notes": ["The remaining notes are on the crystal's structure and ground state.", "In our tests on thirteen oxides of pentavalent V, the gap in r²SCAN was from 13% narrower than the measured one to 30% wider, and more often wider."], "caution": "Some of these results are doubtful; see the notes after them.", "structure": {"cell": {"a": 8.896, "b": 5.722, "c": 7.77, "beta": 92.94}, "sites": [["Ba", "2a", 0, 0, 0], ["Zr", "2c", 0, 0, 0.5], ["V", "4i", 0.3697, 0, 0.7194], ["O", "4i", 0.2276, 0, 0.565], ["O", "4i", 0.3062, 0, 0.9157], ["O", "8j", 0.024, 0.2472, 0.3037]], "relaxed_in": "r²SCAN", "starting_structure": "a calculated one from the Open Quantum Materials Database"}, "values": {"gap_slope_with_pressure_meV_per_GPa": 31.9, "gap_slope_with_log_volume_eV": -1.23, "least_direct_gap_slope_with_log_volume_eV": null, "hydrostatic_bulk_modulus_GPa": 38.4}, "ground_state": {"method": "r²SCAN", "program": "dft", "energy_above_hull_meV_per_atom": 0, "band_gap_eV": 3.44, "magnetic_order": "none"}, "notes_on_the_results": {"notes": ["With 2% less and more volume (steps of 0.02 in ln V), and the shape and atoms relaxed, the pressure changes by +0.75 and −0.78 GPa, which is a bulk modulus of 38.4 GPa. Each 1% of volume changes a by 0.78%, b by 0.05% and c by 0.14%, and the angles too.", "The r²SCAN gap changes by +23 meV when squeezed and by −26 meV when stretched, so dE/d ln V is −1.23 eV and dE/dP is 31.9 meV per GPa.", "The least direct gap changes by +22 meV when squeezed and by −32 meV when stretched. Those make no single slope. The squeezed side alone gives a dE/d ln V of −1.11 eV and the stretched side −1.58, and neither counts as a result."]}, "run_times": {"this_property": ["r²SCAN relaxation in a fixed cell, 9 runs (12 atoms, 196 k-points): from 10 s (2 steps) to 17 s (6 steps) on 16 vCPUs (AMD EPYC), summing to 2.0 min.", "r²SCAN single point with band energies, 3 runs (12 atoms, 48 k-points, bands at 51 k-points): 12 to 13 s each on 4 vCPUs (AMD EPYC), summing to 38 s.", "Together these used 35 vCPU-minutes."]}}